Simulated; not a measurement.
{"formula": "La2Co4Ge3P", "space_group": "P4mm", "property": "electric field gradients and quadrupole couplings", "method": {"name": "r²SCAN", "program": "dft", "known_error": "In our tests on 74 crystals, none a known magnet or with a U, 83 quadrupole couplings lay typically 10% from the measured ones, but small ones can be far off, and in four salts with nearly degenerate d orbitals Fe's Mössbauer splittings were mostly 1.6 to 3 times too large."}, "notes": ["The gradients are for atoms at rest. Vzz is the tensor's principal value of largest size. A coupling is the size of eQVzz/h, for the isotope's tabulated quadrupole moment Q (Stone, IAEA, INDC(NDS)-0833, 2021). A site's number counts its element's sites in the structure's order.", "The gradients are those of the magnetic state, whose order, uneven filling of the orbitals or slight distortion can give a site a gradient or an asymmetry that the structure's symmetry forbids. Where it makes a site's atoms differ, the largest is given. An NQR line leaves out the hyperfine field of that order, which would split it.", "The remaining notes are on the crystal's structure and ground state.", "r²SCAN puts the magnetic metals Cr, Fe and Co too low in energy beside many of their compounds, so one that has been made can seem unstable, most of all where that element is among its competing phases.", "r²SCAN can give a metal moments that are too large, or that the real one lacks, and can choose the wrong order."], "caution": "The crystal's structure or ground state is in some doubt; see the notes after the results.", "values": {"sites": {"La1": {"Vzz_1e21_V_per_m2": -7.18, "asymmetry": 0.0, "isotope": "139La", "quadrupole_coupling_size_MHz": 35.8, "highest_NQR_line_MHz": 7.66}, "La2": {"Vzz_1e21_V_per_m2": -4.88, "asymmetry": 0.0, "isotope": "139La", "quadrupole_coupling_size_MHz": 24.3, "highest_NQR_line_MHz": 5.2}, "Co1": {"Vzz_1e21_V_per_m2": -3.21, "asymmetry": 0.22, "Vzz_axis": "along c", "isotope": "59Co", "quadrupole_coupling_size_MHz": 32.6, "highest_NQR_line_MHz": 6.96}, "Co2": {"Vzz_1e21_V_per_m2": -1.54, "asymmetry": 0.09, "Vzz_axis": "along c", "isotope": "59Co", "quadrupole_coupling_size_MHz": 15.6, "highest_NQR_line_MHz": 3.35}, "Ge1": {"Vzz_1e21_V_per_m2": 8.18, "asymmetry": 0.0, "isotope": "73Ge", "quadrupole_coupling_size_MHz": 38.8, "highest_NQR_line_MHz": 6.46}, "Ge2": {"Vzz_1e21_V_per_m2": 10.7, "asymmetry": 0.0, "isotope": "73Ge", "quadrupole_coupling_size_MHz": 50.6, "highest_NQR_line_MHz": 8.44}, "Ge3": {"Vzz_1e21_V_per_m2": 12.9, "asymmetry": 0.0, "isotope": "73Ge", "quadrupole_coupling_size_MHz": 61.3, "highest_NQR_line_MHz": 10.2}, "P": {"Vzz_1e21_V_per_m2": 4.92, "asymmetry": 0.0}}}, "structure": {"cell": {"a": 4.097, "c": 10.002}, "sites": [["La", "1a", 0, 0, 0], ["La", "1b", 0.5, 0.5, 0.4933], ["Co", "2c", 0.5, 0, 0.2367], ["Co", "2c", 0.5, 0, 0.7467], ["Ge", "1a", 0, 0, 0.356], ["Ge", "1a", 0, 0, 0.6347], ["Ge", "1b", 0.5, 0.5, 0.8555], ["P", "1b", 0.5, 0.5, 0.1436]], "relaxed_in": "r²SCAN", "starting_structure": "a calculated one, made by putting other elements into a structure from the Materials Project or the Crystallography Open Database and relaxing it with the learned potential PET-OMat"}, "ground_state": {"method": "r²SCAN", "program": "dft", "energy_above_hull_meV_per_atom": 8, "magnetic_order": "ferromagnetic", "kind_of_order_is_decided_in_this_method": false}, "notes_on_the_results": {"notes": ["By Löwdin's projections, Co1's d orbitals hold 7.95 electrons, and dxy + dx²−y² − (dxz + dyz)/2 − dz² is −0.20, with z along the axis of Vzz; Co2's d orbitals hold 7.96 electrons, and dxy + dx²−y² − (dxz + dyz)/2 − dz² is −0.14, with z along the axis of Vzz. These counts move charge from anions to cations, so they compare only between sites with like neighbours, and to about 0.03 electron. A positive imbalance makes Vzz more positive, but uneven p orbitals, which aren't counted, often outweigh it.", "At La1, La2, Ge1, Ge2, Ge3 and P, a coarser mesh of k-points may change the gradient by up to a quarter, or by 0.04 × 10²¹ V/m² where it is small.", "The remaining notes are on the crystal's structure and ground state.", "The magnetic order is undecided, since the lowest states are too close to rank with confidence."]}, "run_times": {"this_property": ["r²SCAN single point with electric field gradients, 2 runs (10 atoms, spin-polarised): 81 s (1,152 k-points) and 2.0 min (2,312 k-points) on 16 vCPUs (AMD EPYC).", "r²SCAN single point (10 atoms, 576 k-points, spin-polarised): 64 s on 16 vCPUs (AMD EPYC).", "Together these used 71 vCPU-minutes."]}}